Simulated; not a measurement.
{"material": "amorphous Si oxynitride with 73% N", "nominal_atomic_percent": {"N": 43.39, "O": 16.05, "Si": 40.56}, "how_its_cells_were_made": "The learned potential PET-MAD-S 1.6 cooled 6 melts of about 101 atoms (starting temperature 3900 to 4400 K) at 86 to 97 K/ps, with its pressure corrected to DFT's, to 45% of their starting temperature, and then to 300 K in a few ps. VASP, in r²SCAN+rVV10 without spin, then relaxed each glass's atoms and volume at 0 K. Springs kept the hot anions from pairing. So fast a quench leaves more disorder than a real glass has, and the composition may really crystallise or unmix.", "cell": "Number 2 of 6. One cell's values scatter about the glass's.", "atoms_in_the_cell": {"N": 44, "O": 16, "Si": 41}, "structure": {"method": "A learned potential's quench, last relaxed in r²SCAN+rVV10 by our DFT code.", "cubic_cell_side_angstrom": 10.426, "positions_angstrom": {"N": [[3.54, 7.43, 9.76], [7.38, 10.37, 7.87], [8.67, 6.79, 4.44], [5.66, 0.24, 5.84], [1.79, 5.43, 2.98], [5.18, 8.82, 8.09], [4.29, 8.2, 5.64], [4.85, 1.25, 8.27], [0.17, 7.58, 2.39], [6.62, 5.6, 2.08], [0.81, 0.87, 3.91], [5.29, 8.07, 1.59], [9.38, 5.31, 2.19], [10.33, 10.39, 8.55], [7.26, 10.39, 0.9], [3.37, 5.53, 5.37], [3.43, 2.7, 9.77], [8.03, 7.78, 1.61], [2.38, 8.23, 1.7], [4.39, 9.94, 0.28], [6.25, 6.76, 9.83], [8.53, 1.65, 4.23], [2.63, 9.79, 8.63], [0.95, 3.97, 0.53], [7.48, 2.36, 6.81], [4.46, 4.33, 3.12], [2.33, 3.1, 4.69], [5.49, 2.05, 1.06], [2.94, 2.26, 2.15], [1.12, 1.65, 10.2], [1.97, 1.77, 7.31], [6.11, 5.96, 5.06], [7.39, 4.18, 4.09], [1.39, 4.55, 7.07], [6.92, 2.41, 9.51], [10.23, 2.84, 5.62], [4.48, 6.13, 7.53], [0.83, 7.84, 9.75], [9.58, 3.43, 8.49], [1.51, 9.7, 6.15], [8.59, 8.54, 9.46], [5.69, 2.1, 3.71], [10.1, 9.76, 0.95], [7.8, 2.86, 1.89]], "O": [[9.34, 8.27, 7.13], [3.48, 0.62, 4.24], [8.93, 5.07, 6.34], [7.07, 8.38, 5.91], [1.92, 7.74, 4.49], [7.98, 4.82, 0.03], [9.65, 0.46, 6.23], [9.18, 1.71, 0.04], [9.9, 6.04, 8.46], [0.21, 3.16, 2.82], [3.84, 3.58, 7.23], [7.11, 4.65, 8.1], [5.29, 4.36, 9.97], [9.57, 9.11, 4.6], [2.11, 7.48, 7.3], [5.55, 10.05, 3.07]], "Si": [[8.83, 1.85, 5.93], [1.43, 0.16, 7.67], [10.11, 4.77, 7.47], [6.51, 7.03, 1.14], [7.29, 1.74, 0.64], [7.83, 3.18, 8.29], [3.81, 8.33, 0.78], [2.36, 1.66, 3.7], [9.81, 7.56, 8.85], [0.77, 8.4, 1.01], [5.2, 2.72, 9.95], [8.78, 9.67, 8.12], [4.94, 7.24, 8.78], [0.26, 10.19, 5.11], [10.34, 2.94, 9.98], [10.14, 2.21, 3.98], [2.97, 4.58, 4.01], [5.12, 0.61, 4.27], [3.4, 2.29, 8.12], [10.36, 0.5, 10.18], [6.37, 1.04, 7.22], [5.63, 9.05, 6.42], [6.64, 5.15, 9.56], [0.51, 4.6, 2.09], [4.34, 10.09, 8.98], [4.67, 2.7, 2.4], [5.94, 5.08, 3.57], [2.54, 8.33, 5.89], [8.46, 9.14, 0.67], [1.42, 3.01, 6.19], [4.71, 6.51, 5.83], [1.7, 7.18, 2.99], [9.08, 6.92, 2.72], [5.69, 9.82, 1.47], [2.26, 8.09, 8.84], [7.95, 4.55, 1.64], [7.33, 2.59, 3.52], [2.25, 2.63, 0.56], [7.85, 5.43, 5.15], [8.63, 8.14, 5.5], [3.14, 5.05, 7.01]]}}, "density": {"method": "The volume that VASP's r²SCAN+rVV10 gave after the learned potential's quench.", "known_error": "It was 4% from the measured density (root mean square) in 45 oxide glasses and dense films.", "g_per_cm3": 2.97}, "thermal_conductivity": {"method": "Calculated by the harmonic theory of Allen and Feldman, in r²SCAN+rVV10 without spin, by our plane-wave PAW DFT code. That relaxed the cell's atoms again at its volume, to 0.003 eV/Å, and found its force constants by perturbation theory, at 500 eV and Γ. They were interpolated to 4×4×4 wavevectors, with the long-ranged forces of the Born charges. A mode's diffusivity sums its couplings to the others by the heat flux, and we gave that sum's delta function a Gaussian's standard deviation of 1.8 meV, which is four spacings of the lower half of the modes. The modes have Bose–Einstein statistics, and the structure is frozen at every temperature. Anharmonicity, the long free paths of sound waves, any electrons' heat and a film's interfaces are left out.", "known_error": "It usually reads low, and it failed its check on films. For about 55 bulk oxide glasses at room temperature, it gave a median 0.8 of the measured value, and 0.65 to 1.1 for eight in ten. About a quarter of those were measured as diffusivities, which we multiplied by our own heat capacities. For 19 oxide and nitride films the median was 0.8 too, but that range was 0.5 to 1.6, and it predicted the changes between one laboratory's films no better than assuming none. In–Zn and In–Ga–Zn oxides read 0.45 to 0.75, and no oxide of Hf or Zr could be checked. Other temperatures are nearly unchecked, and the cold values can be much lower still, as Si₃N₄'s was at 100 K.", "cautions": ["Some of these results are doubtful; see the notes after them."], "at_300_k_w_per_m_k": 1.34, "along_x_y_and_z_at_300_k_w_per_m_k": [1.51, 1.25, 1.25], "by_temperature_w_per_m_k": {"100 K": 0.477, "150 K": 0.779, "200 K": 1.02, "250 K": 1.2, "300 K": 1.34, "400 K": 1.53, "500 K": 1.64, "600 K": 1.72}, "notes_on_the_results": {"cautions": ["In this cell, halving or doubling the Gaussian changes the value at 100 K by 16%."]}}, "dielectric_response": {"method": "Perturbation theory in r²SCAN+rVV10 by our DFT code, on a shifted 2×2×2 mesh, with the ions' part from the harmonic modes at Γ. One soft mode can dominate that part in a cell.", "known_error": "These weren't themselves checked against measurements. In 356 oxide cells both constants were a median 2% above those of a method in VASP, whose static constant erred by about 25% against measured oxides. That one was 1.6 to 1.8 times too high for five of nine films with much La or Zr, and only 0.4 to 0.6 of the four highest measured constants, those of Nb₂O₅, SrTa₂O₆, LaLuO₃ and a bismuth borate.", "electronic_dielectric_constant": 3.64, "static_dielectric_constant": 7.75, "mean_born_charges_e": {"N": -2.34, "O": -2.01, "Si": 3.3}}, "run_times": ["r²SCAN+rVV10 relaxation, perturbation theory with a field and Allen–Feldman sums in our DFT code (101 atoms): 305 s on 16 vCPUs (AMD EPYC)."]}